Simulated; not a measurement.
{"film": "amorphous In–Ga–Zn oxide (In:Ga:Zn = 2:2:1)", "defect": "one added H", "method": "Plane-wave PAW DFT in VASP 6.6.1, with the potentials In_d, Ga_d_GW, Zn, O and H, at 450 eV, in a periodic amorphous cell of about 72 metal atoms, made self-consistent at the one k-point (¼, ¼, ¼). Each run begins with a rough one in PBEsol, which in a charged cell gives a BRMIX warning, as it starts from neutral atoms. Every run is a single point at a structure that r²SCAN relaxed in our DFT code, in a cell that a learned potential had quenched. A defect's structure is a minimum from a search about one site. It needn't be the lowest there, nor its charge the stable one. The cell has one defect for about 100 O, and a uniform background cancels any charge. Its O are matched to the perfect film's by the least movement, which also names any vacant site, and a distance from the defect is from the nearest of that site and its H. r²SCAN and LAK are meta-GGAs, and HSE06 is a screened hybrid. A shift is a core electron's binding energy, as XPS sees it, less its element's mean in the perfect cell. An initial-state shift has no hole, and is that of the depth of r²SCAN's 1s level, for the metals too. A shift with the hole comes from the cost in total energy of taking an electron from one atom's O 1s, In 3d, Ga 2p or Zn 2p shell and out of the cell, while the valence electrons relax, without spin, and the atoms and the other core electrons are held. That cost less the 1s level's depth is set against its mean over eight O, or two atoms of that metal, drawn at random from the perfect cell, and the difference is added to the initial-state shift. A defect's cell is aligned with the perfect one on the levels of the half of the atoms that lie furthest from the defect. The atoms described are any hydroxyl's O, the nearest metal to any H on metal and, where electrons are trapped, the nearby metal or pair of metals whose spheres gain most s electrons in r²SCAN. Beside an H, those must also match the metals that hold the electrons in our DFT code. If that leaves no O or no metal, the most changed one is added, which is that within 4 Å whose 1s level the defect moves most, up or down. In, Ga and Zn count as bonded to O within 2.65, 2.35 and 2.5 Å, and to H within 2.45, 2.2 and 2.25, and H to O within 1.3.", "film's_making": "The film is modelled by 8 cubic, periodic and stoichiometric cells of 168 atoms, with no surface and no hydrogen of their own. A learned potential cooled each from a melt, at 10 K/ps from 1,900 to 700 K, at no pressure. r²SCAN relaxed the cells to zero pressure, though a cube keeps a shear stress of about 1 GPa, and aged them: it put a vacancy (neutral, and +2) or a proton at each O, or a hydride beside each metal atom, relaxed, undid that and relaxed again, and kept any form that was over 0.04 eV lower with no O–O or metal–metal bond. A wider search can still find lower ones. A sputtered or ALD film isn't made so, and its structure may differ.", "known_errors": "An initial-state shift can have the wrong sign beside a defect: in our first 450 or so defects, r²SCAN's hole added 0.4 to 1.0 eV at a hydroxyl, and took 0.3 to 1.0 eV from a metal with trapped electrons, 0.2 ± 0.1 from a hydride's metal and 0.1 ± 0.2 from an O beside a vacancy. Beside a charged defect that was alone, with no free carriers, the shifts would be roughly 0.2 eV higher for each positive charge and lower for each negative one, which can be 100% of them, and that isn't added. The few drawn atoms leave the zero of the shifts with a hole unsure by about 0.04 eV, or 8% of a shift of 0.5 eV. In five defects' cells, a cutoff of 600 eV or four k-points moved r²SCAN's shifts by at most 0.01 eV, or 2% of their mean size. Between gases, such shifts were within about 5% of those of PySCF with all electrons, though each metal had only two or three gases. No larger cell was tried, and no second code has repeated a film.", "lab_check": "Against hydroxyls' measured O 1s shifts in eight crystalline hydroxides and oxyhydroxides, r²SCAN's were 14% (0.16 eV) off on average, mostly too small, which passes our bar of 25%. LAK's and HSE06's were 12% off. In amorphous InGaZnO₄, ZnGa₂O₄ and ZnAl₂O₄, seven separations of O 1s from a metal's line, less the same in that metal's own oxide, were 92% (0.23 eV) off in r²SCAN, which misses that bar, though the sources themselves scatter by 0.1 to 0.3 eV. The shifts of metal–metal bonds in GaSe and InSe had the right sign and were 33% too small, but are too few for a test. No shift at a vacancy or a hydride was checked.", "series": "XPS shifts: added H atoms in amorphous In–Ga–Zn oxide (In:Ga:Zn = 2:2:1)", "cell": {"name": "cell 7, site 156", "atoms_with_no_defect": "In28 Ga28 Zn14 O98", "side_Å": 12.85, "film's_density_g/cm³": 5.88}, "charge": "+1", "hydrogen_is": "a hydroxyl", "atoms_within_4_Å_of_the_defect_or_described_below,_by_their_numbers_in_this_cell,_xyz_in_Å": "H 168: 0.00 0.00 0.00; O 81: -0.01 -0.01 0.97; O 89: -0.09 0.43 -2.08; Ga 50: 1.32 1.47 -1.32; O 120: 0.30 -2.23 -0.83; In 13: -1.23 -1.95 0.84; Ga 37: -0.64 1.84 1.52; O 104: 0.64 2.44 0.11; O 156: -2.49 -0.47 -0.07; Zn 58: 1.73 -0.52 1.88; O 115: 2.72 0.46 -0.79; Ga 34: 0.26 -1.52 -2.51; O 140: -2.09 1.14 2.51; O 90: -1.88 2.89 0.44; Ga 28: -2.96 -0.96 -1.78; O 110: 0.63 -0.47 3.52; O 122: 2.52 -2.25 1.27; Ga 29: 1.43 -3.36 0.10; O 136: 0.13 -3.39 1.50; Ga 44: -1.19 1.38 -3.26; O 147: -1.72 -2.02 -2.64; O 84: 2.04 -1.17 -3.00; In 17: -3.57 1.00 0.99; Zn 62: -0.70 3.66 -0.95; O 119: 0.39 2.56 2.86; O 137: 3.18 0.80 2.09", "atoms": [{"line": "O 1s of atom 81", "is": "a hydroxyl's O", "neighbours_(and_how_many_O_each_metal_has)": "Zn at 2.02 Å (4 O), Ga at 2.03 Å (5 O), In at 2.30 Å (6 O); H at 0.971 Å", "from_the_defect_Å": 0.97, "in_the_perfect_film": "Ga at 1.89 Å (4 O), Zn at 2.00 Å (4 O), Ga at 2.03 Å (5 O), In at 2.24 Å (6 O)", "moved_from_there_Å": 0.12, "initial-state_shift_in_r²SCAN_eV": 1.18, "of_which_the_change_from_the_perfect_film_eV": 0.92, "shift_with_the_hole_eV": {"r²SCAN": 1.84, "LAK": 1.96, "HSE06": 1.84}}, {"line": "Zn 2p of atom 62", "is": "the most changed metal within 4 Å", "neighbours": "O at 1.95, 1.98, 2.02 and 2.10 Å; nearest metal Ga at 2.97 Å", "from_the_defect_Å": 3.84, "in_the_perfect_film": "O at 1.93, 1.95, 2.02 and 2.09 Å; nearest metal Zn at 2.92 Å", "moved_from_there_Å": 0.74, "initial-state_shift_in_r²SCAN_eV": 0.65, "of_which_the_change_from_the_perfect_film_eV": 0.72, "shift_with_the_hole_eV": {"r²SCAN": 0.68, "LAK": 0.74, "HSE06": 0.72}}], "other_atoms_within_4_Å": {"columns": "the atom (and its neighbours), its distance from the defect in Å, its initial-state shift in r²SCAN, and the change in that from the perfect film, in eV", "rows": ["O 89 (Ga3) 2.12 0.87 0.22", "Ga 50 (4 O) 2.38 0.29 0.04", "O 120 (InGa2) 2.40 -0.37 0.16", "In 13 (6 O) 2.46 -0.11 0.23", "Ga 37 (5 O) 2.47 0.17 0.32", "O 104 (InGa2Zn) 2.52 0.24 0.22", "O 156 (In2Ga) 2.53 0.23 0.27", "Zn 58 (4 O) 2.60 0.22 0.11", "O 115 (In2Ga) 2.87 0.04 0.06", "Ga 34 (5 O) 2.95 0.01 0.16", "O 140 (In2GaZn) 3.46 0.19 0.22", "O 90 (InGa2Zn, was InGa2) 3.47 0.50 0.62", "Ga 28 (4 O) 3.58 0.33 0.20", "O 110 (In2Zn) 3.61 -0.32 0.02", "O 122 (InGaZn2) 3.61 0.44 0.09", "Ga 29 (5 O) 3.66 -0.22 0.13", "O 136 (In2Ga) 3.71 -0.66 0.13", "Ga 44 (4 O) 3.73 0.86 0.49", "O 147 (Ga3) 3.74 0.30 0.30", "O 84 (InGa2) 3.81 -0.47 0.04", "In 17 (6 O) 3.83 0.07 0.25", "O 119 (InGaZn) 3.86 -0.35 0.11", "O 137 (InGaZn) 3.89 0.24 0.09"]}, "initial-state_shifts_in_r²SCAN_of_the_cell's_97_O_other_than_a_hydroxyl's": {"mean_change_from_the_perfect_film_of_the_14_within_4_Å_eV": 0.18, "greatest_eV": {"here": 1.25, "at_the_same_sites_in_the_perfect_film": 1.21}, "number_over_+0.8_eV": {"here": 5, "at_the_same_sites_in_the_perfect_film": 3}}, "rough_addition_to_the_shifts_beside_the_defect_if_it_were_alone,_with_no_background_or_free_carriers,_as_a_point_charge_in_the_film's_calculated_static_permittivity_eV": 0.21, "mean_seconds_for_one_hole_on_16_vCPUs,_with_the_last_two_starting_from_r²SCAN's_orbitals": {"the start in PBEsol": 258, "r²SCAN": 392, "LAK": 430, "HSE06": 2418}, "run_times": ["r²SCAN ground state, with core levels and field gradients, in VASP, 2 runs (168 to 169 atoms): 562 to 848 s each on 16 vCPUs (AMD EPYC, Intel Xeon).", "single points with a core hole in r²SCAN, then LAK, then HSE06, in VASP, 2 runs (169 atoms): 3,432 to 3,569 s each on 16 vCPUs (Intel Xeon).", "LAK ground state, with core levels and field gradients, in VASP (169 atoms): 1,797 s on 16 vCPUs (AMD EPYC).", "HSE06 ground state, with core levels and field gradients, in VASP (169 atoms): 3,286 s on 16 vCPUs (AMD EPYC)."]}